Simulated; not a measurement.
{"material": "amorphous Al₇₅La₁₈Hf₇ oxide", "nominal_atomic_percent": {"Al": 29.59, "Hf": 2.76, "La": 7.1, "O": 60.55}, "how_its_cells_were_made": "The learned potential PET-MAD-S 1.6 cooled 6 melts of about 98 atoms (starting temperature 3100 to 3600 K) at 69 to 79 K/ps, with its pressure corrected to DFT's, to 45% of their starting temperature, and then to 300 K in a few ps. VASP, in r²SCAN+rVV10 without spin, then relaxed each glass's atoms and volume at 0 K. Springs kept the hot anions from pairing. So fast a quench leaves more disorder than a real glass has, and the composition may really crystallise or unmix.", "cell": "Number 2 of 6. One cell's values scatter about the glass's.", "atoms_in_the_cell": {"Al": 29, "Hf": 3, "La": 7, "O": 60}, "structure": {"method": "A learned potential's quench, last relaxed in r²SCAN+rVV10 by our DFT code.", "cubic_cell_side_angstrom": 10.475, "positions_angstrom": {"Al": [[5.94, 5.67, 7.41], [1.11, 0.85, 10.45], [4.2, 1.95, 6.1], [8.4, 2.94, 9.83], [0.56, 9.85, 2.24], [5.49, 7.89, 9.12], [2.83, 6.75, 2.44], [3.35, 6.07, 10.18], [0.83, 5.67, 8.32], [5.78, 0.69, 9.04], [6.14, 1.04, 4.13], [3.71, 1.85, 10.41], [4.14, 8.89, 4.43], [5.25, 6.48, 5.08], [9.79, 2.66, 1.67], [9.74, 4.11, 6.92], [5.62, 4.1, 9.39], [10.04, 3.18, 4.33], [3.31, 10.1, 7.89], [10.25, 9.96, 7.72], [5.03, 4.95, 2.31], [9.41, 0.18, 5.05], [8.74, 7.0, 8.76], [6.8, 7.17, 1.16], [2.46, 3.46, 8.61], [3.13, 7.5, 7.23], [1.88, 10.05, 5.39], [6.61, 2.3, 1.31], [8.43, 8.45, 3.34]], "Hf": [[7.49, 2.07, 6.97], [1.31, 8.4, 10.0], [2.02, 1.82, 3.15]], "La": [[2.5, 4.63, 5.44], [10.41, 7.08, 5.23], [7.13, 4.26, 4.13], [7.0, 9.17, 6.68], [10.24, 5.96, 1.39], [8.38, 9.93, 0.13], [4.77, 9.91, 1.59]], "O": [[3.72, 5.5, 1.38], [10.29, 8.67, 1.1], [8.86, 3.21, 8.16], [2.83, 8.53, 5.59], [2.0, 7.06, 0.9], [0.79, 3.38, 2.83], [3.23, 1.6, 1.62], [0.08, 4.61, 5.26], [9.14, 6.83, 3.19], [4.99, 5.8, 9.2], [5.29, 7.76, 0.4], [5.79, 2.44, 5.23], [9.61, 9.81, 3.35], [4.31, 6.22, 6.6], [1.58, 6.34, 3.57], [5.57, 0.99, 7.25], [6.89, 3.69, 0.02], [0.93, 3.97, 7.61], [8.82, 3.25, 3.02], [3.78, 8.15, 2.89], [4.48, 8.7, 7.7], [7.42, 1.44, 8.95], [6.86, 7.09, 8.11], [9.09, 8.66, 8.18], [5.5, 1.4, 0.22], [9.03, 0.57, 6.91], [4.09, 3.36, 9.67], [8.45, 8.5, 5.12], [2.99, 0.55, 6.41], [2.0, 2.08, 9.67], [9.49, 5.82, 7.51], [3.44, 3.21, 7.12], [4.68, 0.04, 4.12], [6.49, 5.9, 2.28], [8.37, 1.8, 0.83], [6.52, 0.9, 2.45], [0.14, 1.54, 4.62], [6.29, 3.96, 7.76], [6.39, 9.5, 9.29], [2.97, 7.47, 9.12], [7.59, 0.61, 5.04], [1.66, 9.41, 8.14], [4.44, 5.41, 3.96], [3.94, 0.38, 9.31], [5.69, 3.36, 2.4], [9.77, 3.8, 0.31], [8.12, 6.97, 10.47], [1.98, 9.92, 0.71], [7.24, 8.66, 2.05], [1.82, 10.23, 3.57], [2.14, 5.04, 9.42], [0.06, 6.82, 9.49], [0.35, 1.13, 1.58], [6.68, 5.78, 5.77], [5.58, 8.14, 4.97], [3.12, 2.49, 4.6], [10.37, 0.12, 9.44], [8.66, 3.23, 5.69], [1.64, 6.54, 6.96], [0.29, 9.63, 5.94]]}}, "density": {"method": "The volume that VASP's r²SCAN+rVV10 gave after the learned potential's quench.", "known_error": "It was 4% from the measured density (root mean square) in 45 oxide glasses and dense films.", "g_per_cm3": 4.7}, "thermal_conductivity": {"method": "Calculated by the harmonic theory of Allen and Feldman, in r²SCAN+rVV10 without spin, by our plane-wave PAW DFT code. That relaxed the cell's atoms again at its volume, to 0.003 eV/Å, and found its force constants by perturbation theory, at 500 eV and Γ. They were interpolated to 4×4×4 wavevectors, with the long-ranged forces of the Born charges. A mode's diffusivity sums its couplings to the others by the heat flux, and we gave that sum's delta function a Gaussian's standard deviation of 1.4 meV, which is four spacings of the lower half of the modes. The modes have Bose–Einstein statistics, and the structure is frozen at every temperature. Anharmonicity, the long free paths of sound waves, any electrons' heat and a film's interfaces are left out.", "known_error": "It usually reads low, and it failed its check on films. For about 55 bulk oxide glasses at room temperature, it gave a median 0.8 of the measured value, and 0.65 to 1.1 for eight in ten. About a quarter of those were measured as diffusivities, which we multiplied by our own heat capacities. For 19 oxide and nitride films the median was 0.8 too, but that range was 0.5 to 1.6, and it predicted the changes between one laboratory's films no better than assuming none. In–Zn and In–Ga–Zn oxides read 0.45 to 0.75, and no oxide of Hf or Zr could be checked. Other temperatures are nearly unchecked, and the cold values can be much lower still, as Si₃N₄'s was at 100 K.", "at_300_k_w_per_m_k": 1.04, "along_x_y_and_z_at_300_k_w_per_m_k": [1.04, 0.95, 1.14], "by_temperature_w_per_m_k": {"100 K": 0.404, "150 K": 0.632, "200 K": 0.812, "250 K": 0.946, "300 K": 1.04, "400 K": 1.17, "500 K": 1.24, "600 K": 1.28}}, "dielectric_response": {"method": "Perturbation theory in r²SCAN+rVV10 by our DFT code, on a shifted 2×2×2 mesh, with the ions' part from the harmonic modes at Γ. One soft mode can dominate that part in a cell.", "known_error": "These weren't themselves checked against measurements. In 356 oxide cells both constants were a median 2% above those of a method in VASP, whose static constant erred by about 25% against measured oxides. That one was 1.6 to 1.8 times too high for five of nine films with much La or Zr, and only 0.4 to 0.6 of the four highest measured constants, those of Nb₂O₅, SrTa₂O₆, LaLuO₃ and a bismuth borate.", "electronic_dielectric_constant": 3.33, "static_dielectric_constant": 14.5, "mean_born_charges_e": {"Al": 2.81, "Hf": 4.46, "La": 4.02, "O": -2.05}}, "run_times": ["r²SCAN+rVV10 relaxation, perturbation theory with a field and Allen–Feldman sums in our DFT code (99 atoms): 549 s on 16 vCPUs (AMD EPYC)."]}